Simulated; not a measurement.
{"material": "amorphous SiO₂/largely crystalline HfO₂ with an oxide layer of 75% Mg and 25% Sr", "family": "dipole layers between amorphous silica and largely crystalline hafnia", "design": {"dopant": "Sr", "codopant": "Mg", "share": 75}, "added_cations_1e14_per_cm2": {"Mg": 5.44, "Sr": 1.81}, "method": "Learned potentials made this structure. NEP89 quenched the two films, and PET-MAD relaxed them, and then, with every mass set to 25 u, melted the middle of the stack at 5000 K, held it at 3200 K for 4.5 ps, cooled it to 1400 K in 9 ps and then to 100 K, and relaxed it. r²SCAN at 500 eV (PAW, Γ point, dipole correction) then relaxed it for up to 12 steps, towards 0.12 eV/Å. Atoms tagged 0 stayed where the potentials put them, and those tagged 2 moved as one body. The undoped stacks' and crystalline oxides' values were calculated beforehand in the DFT code, with the same PAW files. A threshold shift is the vacuum step of a blank, which is the same stack with a layer of HfO₂, less this stack's.", "check_against_measurements": "This method missed its check: for six elements, differences between mean shifts were 0.32 V off, where 0.25 was allowed and predicting no change gives 0.44. That supports a large change's direction, and not its size. The other quantities are unchecked. Measured with Sr alone, in other stacks: the most negative of five caps of unknown dose (Kirsch et al., Applied Physics Letters, 2008), whose shifts were 0.25 to 0.6 V in size (Sivasubramani et al., VLSI Symposium 2007).", "limits": "There is no silicon channel, gate metal or fixed charge, and the layer was put at the interface by hand. The potentials have no explicit long-range electrostatics. PET-MAD's energies favour large dipoles more than r²SCAN's do, so it probably exaggerates differences between layers. The slab's free faces can set its gap. The melt's height is fixed by an assumed volume for each oxide, which the added thickness mostly repeats.", "note": "This is one small glass. Its step scatters from glass to glass by 0.6 to 1.2 V, depending on the layer, so only the mean of many is a prediction. A state's shares are as the DFT code divides it among the atoms, and another division would give other shares.", "zero_of_the_shifts": "The blank only adds HfO₂ to HfO₂, which should shift nothing, yet its vacuum step lies 0.26 ± 0.05 V from that of the stack with no layer, for an unknown cause. So the zero of these shifts is unsure by about that much, and those from the blank were mostly more negative than the measured ones.", "threshold_shift_of_all_cells_V": {"mean": -0.595, "standard_error": 0.08, "cells": 128, "mean_from_the_stack_with_no_layer": -0.33}, "r2SCAN": {"vacuum_step_hafnia_less_silica_eV": -0.557, "slab_gap_eV": 3.796, "highest_filled_state_shares": {"O": 0.95, "Si": 0.0, "Hf": 0.05, "Sr": 0.0, "Mg": 0.0}, "lowest_empty_state_shares": {"O": 0.57, "Si": 0.05, "Hf": 0.21, "Sr": 0.08, "Mg": 0.09}, "threshold_shift_V": -0.459, "largest_force_left_eV_per_angstrom": 0.15, "dopants": {"Mg": {"effective_coordination_number": 4.08, "oxygen_bond_angstrom": 1.967, "share_of_its_oxygens_on_Si": 0.68, "share_of_its_oxygens_on_Hf": 0.32}, "Sr": {"effective_coordination_number": 4.58, "oxygen_bond_angstrom": 2.517, "share_of_its_oxygens_on_Si": 0.44, "share_of_its_oxygens_on_Hf": 0.67}}, "Si_O_Si_bridges": 41, "oxygens_on_one_Si": 14, "O_O_bonds": 0}, "structure_from_the_learned_potentials": {"cell_angstrom": [10.5, 10.5, 28.0], "elements": "O Si O O O Si Si Si Si O O Si O O O O Si O O O O O O Si O Si O O O O O Si O O O O Si O O Si O O Si O Si Si O O O Si Si Si Si O Si Si O Si O O O Si Si O O O O O O O O O O Hf O O O Hf Hf Hf O O O Hf O O O O Hf Hf Hf Hf O Hf Hf O O O O O Hf Hf O O O Hf Hf Hf O O O O O O O Hf O O O O O O O Hf O O Hf Hf Hf O O Hf O O O O Hf O O O O O O Hf Sr O O Sr O Mg Mg Mg O O Mg Mg O Mg O O", "tags": "1001110111111100000110001101011101111010101110000101000111010000011100012222111221212111111121221122212122212222111211122112121221112211221122121111111111111111", "positions_angstrom": [[5.01, 7.558, 11.488], [4.524, 10.298, 5.679], [1.972, 4.996, 6.225], [3.519, 10.336, 9.96], [1.563, 4.565, 10.39], [4.247, 5.896, 17.143], [3.104, 3.962, 6.795], [8.802, 7.585, 11.459], [5.958, 8.632, 10.688], [1.117, 8.871, 9.618], [8.649, 6.468, 12.617], [3.921, 3.118, 11.998], [3.163, 0.075, 12.495], [7.779, 2.899, 10.152], [4.598, 0.019, 7.317], [3.506, 0.895, 5.016], [0.924, 6.164, 6.69], [7.426, 4.479, 6.072], [9.435, 8.549, 8.389], [10.147, 3.257, 11.597], [5.695, 10.021, 11.511], [1.912, 10.171, 6.621], [0.801, 6.593, 8.259], [9.848, 1.529, 6.023], [4.66, 3.332, 13.372], [7.93, 5.206, 13.389], [3.828, 8.836, 5.455], [2.254, 2.947, 12.21], [4.62, 3.964, 6.128], [3.95, 4.256, 17.18], [3.233, 6.505, 10.086], [0.123, 7.763, 9.166], [3.237, 8.404, 7.973], [4.374, 6.284, 15.582], [6.39, 5.68, 13.547], [2.271, 7.976, 12.114], [4.29, 0.316, 11.373], [7.57, 10.186, 7.272], [7.769, 3.722, 12.621], [2.565, 8.672, 6.499], [9.875, 7.0, 10.422], [9.697, 3.078, 6.43], [8.565, 2.808, 11.55], [7.404, 8.022, 10.756], [3.436, 7.051, 11.6], [2.15, 1.126, 5.899], [9.974, 0.565, 7.336], [9.91, 5.659, 6.306], [6.497, 2.114, 6.659], [3.021, 4.943, 9.782], [7.138, 0.727, 6.089], [9.434, 0.051, 11.281], [8.919, 4.444, 6.778], [8.658, 4.427, 8.396], [4.135, 9.626, 8.602], [7.35, 4.289, 9.338], [5.482, 8.902, 9.183], [1.019, 4.08, 11.841], [6.092, 4.233, 8.274], [0.467, 0.443, 11.612], [2.488, 2.455, 6.795], [8.942, 10.105, 8.154], [6.124, 3.7, 6.731], [1.508, 7.546, 6.016], [8.492, 1.073, 5.244], [4.595, 1.868, 11.231], [8.9, 0.13, 9.736], [7.021, 5.39, 10.409], [3.309, 4.565, 8.26], [6.03, 0.002, 5.143], [0.724, 1.404, 5.166], [4.147, 4.262, 10.823], [3.577, 2.73, 21.166], [5.327, 3.847, 21.448], [0.08, 5.257, 20.966], [5.32, 5.218, 22.916], [0.387, 7.127, 18.027], [7.058, 0.026, 18.749], [9.008, 8.08, 17.418], [7.08, 1.264, 22.557], [7.078, 0.007, 20.975], [8.78, 1.272, 18.777], [1.826, 10.467, 22.929], [2.031, 3.158, 17.44], [7.074, 7.981, 21.158], [1.769, 0.804, 14.785], [7.342, 9.263, 17.253], [8.792, 4.738, 14.639], [3.398, 10.159, 15.07], [3.763, 10.45, 18.851], [10.381, 5.378, 18.88], [8.669, 2.721, 17.393], [3.565, 5.258, 20.966], [7.009, 5.296, 18.844], [8.831, 3.845, 21.45], [8.824, 5.22, 22.917], [1.845, 9.655, 19.281], [7.049, 3.983, 17.273], [8.832, 10.468, 22.927], [5.328, 10.468, 22.93], [5.325, 9.098, 21.457], [1.827, 7.978, 16.847], [3.574, 0.006, 20.973], [3.486, 1.741, 17.623], [0.08, 2.73, 21.168], [3.571, 6.509, 22.551], [1.828, 3.848, 21.454], [0.024, 0.074, 18.888], [0.079, 0.008, 20.969], [0.073, 7.982, 21.161], [5.331, 2.41, 22.977], [1.82, 7.661, 22.981], [8.801, 4.033, 19.298], [8.526, 7.304, 15.783], [0.695, 1.634, 17.728], [3.579, 1.261, 22.557], [6.806, 1.516, 17.087], [5.314, 10.21, 14.727], [5.512, 3.961, 19.384], [1.83, 2.41, 22.984], [5.325, 7.658, 22.979], [3.62, 5.949, 12.776], [8.532, 1.233, 12.068], [7.072, 6.511, 22.546], [8.56, 6.548, 18.712], [7.07, 5.256, 20.962], [5.34, 2.74, 17.859], [8.825, 9.098, 21.453], [0.079, 1.259, 22.557], [3.276, 9.592, 17.017], [5.316, 9.281, 19.279], [0.193, 4.862, 15.194], [7.081, 2.731, 21.163], [8.821, 7.66, 22.978], [9.172, 1.847, 15.685], [1.551, 4.138, 19.126], [1.823, 9.098, 21.454], [3.573, 7.981, 21.167], [5.654, 6.356, 17.821], [1.657, 3.585, 15.547], [1.824, 5.218, 22.928], [8.829, 2.411, 22.984], [8.922, 9.321, 19.315], [0.073, 6.512, 22.551], [6.268, 7.912, 15.509], [0.106, 9.532, 17.016], [5.386, 1.248, 19.181], [7.057, 1.367, 14.506], [10.187, 4.302, 17.122], [1.796, 9.578, 11.148], [2.033, 6.892, 13.794], [4.646, 5.041, 14.225], [2.551, 8.438, 14.886], [9.25, 9.083, 12.001], [0.265, 0.789, 15.956], [1.588, 1.24, 12.959], [1.073, 6.563, 15.486], [5.673, 5.58, 11.666], [0.904, 5.079, 13.1], [3.017, 6.724, 17.765]]}, "structure_after_r2SCAN": {"cell_angstrom": [10.5, 10.5, 28.0], "elements": "O Si O O O Si Si Si Si O O Si O O O O Si O O O O O O Si O Si O O O O O Si O O O O Si O O Si O O Si O Si Si O O O Si Si Si Si O Si Si O Si O O O Si Si O O O O O O O O O O Hf O O O Hf Hf Hf O O O Hf O O O O Hf Hf Hf Hf O Hf Hf O O O O O Hf Hf O O O Hf Hf Hf O O O O O O O Hf O O O O O O O Hf O O Hf Hf Hf O O Hf O O O O Hf O O O O O O Hf Sr O O Sr O Mg Mg Mg O O Mg Mg O Mg O O", "tags": "1001110111111100000110001101011101111010101110000101000111010000011100012222111221212111111121221122212122212222111211122112121221112211221122121111111111111111", "positions_angstrom": [[5.016, 7.55, 11.467], [4.524, 10.298, 5.679], [1.972, 4.996, 6.225], [3.522, 10.402, 9.922], [1.52, 4.628, 10.298], [4.12, 6.486, 16.862], [3.104, 3.962, 6.795], [8.775, 7.659, 11.448], [5.923, 8.669, 10.692], [1.141, 8.845, 9.638], [8.559, 6.573, 12.615], [3.896, 3.215, 11.994], [3.052, 0.268, 12.434], [7.728, 2.968, 10.197], [4.598, 0.019, 7.317], [3.506, 0.895, 5.016], [0.924, 6.164, 6.69], [7.426, 4.479, 6.072], [9.435, 8.549, 8.389], [10.163, 3.243, 11.514], [5.605, 10.047, 11.518], [1.912, 10.171, 6.621], [0.801, 6.593, 8.259], [9.848, 1.529, 6.023], [4.631, 3.434, 13.382], [7.872, 5.327, 13.426], [3.828, 8.836, 5.455], [2.235, 3.112, 12.159], [4.62, 3.964, 6.128], [3.876, 4.839, 16.859], [3.185, 6.566, 10.067], [0.123, 7.765, 9.175], [3.237, 8.404, 7.973], [4.139, 6.817, 15.247], [6.308, 5.696, 13.543], [2.41, 8.128, 12.176], [4.238, 0.408, 11.352], [7.57, 10.186, 7.272], [7.866, 3.806, 12.695], [2.565, 8.672, 6.499], [9.847, 7.03, 10.43], [9.697, 3.078, 6.43], [8.568, 2.878, 11.561], [7.391, 8.12, 10.741], [3.421, 7.085, 11.581], [2.15, 1.126, 5.899], [9.974, 0.565, 7.336], [9.91, 5.659, 6.306], [6.497, 2.114, 6.659], [3.001, 5.001, 9.758], [7.138, 0.727, 6.089], [9.37, 0.109, 11.246], [8.919, 4.444, 6.778], [8.658, 4.427, 8.396], [4.135, 9.626, 8.602], [7.34, 4.337, 9.339], [5.469, 8.904, 9.179], [0.965, 4.185, 11.751], [6.092, 4.233, 8.274], [0.411, 0.498, 11.475], [2.488, 2.455, 6.795], [8.942, 10.105, 8.154], [6.124, 3.7, 6.731], [1.508, 7.546, 6.016], [8.492, 1.073, 5.244], [4.594, 1.957, 11.243], [8.824, 0.155, 9.71], [7.009, 5.455, 10.392], [3.309, 4.565, 8.26], [6.03, 0.002, 5.143], [0.724, 1.404, 5.166], [4.137, 4.33, 10.792], [3.415, 3.367, 20.981], [5.165, 4.484, 21.262], [-0.082, 5.894, 20.78], [5.158, 5.854, 22.731], [0.25, 7.696, 17.867], [6.916, 0.623, 18.536], [8.87, 8.67, 17.225], [6.918, 1.9, 22.372], [6.915, 0.644, 20.79], [8.642, 1.889, 18.558], [1.664, 11.104, 22.744], [1.869, 3.753, 17.298], [6.912, 8.618, 20.972], [1.649, 1.33, 14.622], [7.2, 9.847, 17.029], [8.694, 5.055, 14.751], [3.287, 10.725, 14.952], [3.617, 11.081, 18.698], [10.242, 5.952, 18.696], [8.554, 3.328, 17.162], [3.403, 5.894, 20.78], [6.865, 5.894, 18.64], [8.668, 4.482, 21.265], [8.661, 5.857, 22.732], [1.686, 10.242, 19.108], [6.91, 4.56, 17.094], [8.67, 11.105, 22.742], [5.165, 11.105, 22.745], [5.162, 9.735, 21.272], [1.68, 8.592, 16.748], [3.412, 0.643, 20.788], [3.338, 2.366, 17.507], [-0.083, 3.367, 20.983], [3.408, 7.146, 22.366], [1.665, 4.485, 21.268], [-0.135, 0.671, 18.717], [-0.084, 0.645, 20.784], [-0.089, 8.619, 20.976], [5.169, 3.047, 22.791], [1.657, 8.298, 22.795], [8.634, 4.655, 19.095], [8.483, 7.929, 15.547], [0.598, 2.198, 17.566], [3.416, 1.898, 22.372], [6.645, 2.088, 16.9], [5.188, 10.619, 14.558], [5.327, 4.622, 19.179], [1.668, 3.047, 22.799], [5.163, 8.295, 22.794], [3.578, 5.959, 12.726], [8.502, 1.298, 12.057], [6.91, 7.148, 22.361], [8.407, 7.144, 18.488], [6.908, 5.893, 20.776], [5.206, 3.336, 17.7], [8.663, 9.735, 21.268], [-0.083, 1.896, 22.372], [3.131, 10.204, 16.896], [5.17, 9.904, 19.08], [0.176, 5.374, 14.964], [6.919, 3.368, 20.978], [8.658, 8.297, 22.792], [9.053, 2.32, 15.544], [1.439, 4.757, 18.985], [1.661, 9.735, 21.269], [3.41, 8.618, 20.981], [5.576, 6.927, 17.434], [1.632, 4.137, 15.381], [1.662, 5.855, 22.742], [8.666, 3.048, 22.798], [8.75, 9.938, 19.122], [-0.089, 7.149, 22.365], [6.191, 8.402, 15.305], [-0.032, 10.1, 16.86], [5.265, 1.867, 19.023], [6.945, 1.741, 14.424], [10.182, 4.807, 16.972], [1.759, 9.63, 11.168], [2.515, 7.313, 14.04], [4.543, 5.159, 14.285], [2.37, 9.053, 14.814], [9.231, 9.152, 11.986], [0.162, 1.324, 15.798], [1.43, 1.44, 12.764], [1.078, 7.038, 15.369], [5.647, 5.599, 11.664], [0.702, 5.21, 12.936], [2.954, 7.333, 17.557]]}, "run_times": ["melt and quench of 2 cells with the learned potential PET-MAD, 64 runs (160 atoms): 2,382 to 5,599 s each on 4 vCPUs (AMD EPYC, Intel Xeon).", "r²SCAN relaxation, 128 runs (160 atoms): 110 to 929 s each on 16 vCPUs (AMD EPYC, Intel Xeon).", "HSE06 single point, 4 runs (160 atoms): 426 to 671 s each on 16 vCPUs (AMD EPYC)."]}